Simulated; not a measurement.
{"material": "amorphous SiO₂/largely crystalline HfO₂ with an oxide layer of 75% B and 25% Ag", "family": "dipole layers between amorphous silica and largely crystalline hafnia", "design": {"dopant": "Ag", "codopant": "B", "share": 75}, "added_cations_1e14_per_cm2": {"Ag": 1.81, "B": 5.44}, "method": "Learned potentials made this structure. NEP89 quenched the two films, and PET-MAD relaxed them, and then, with every mass set to 25 u, melted the middle of the stack at 5000 K, held it at 3200 K for 4.5 ps, cooled it to 1400 K in 9 ps and then to 100 K, and relaxed it. r²SCAN at 500 eV (PAW, Γ point, dipole correction) then relaxed it for up to 12 steps, towards 0.12 eV/Å. Atoms tagged 0 stayed where the potentials put them, and those tagged 2 moved as one body. The undoped stacks' and crystalline oxides' values were calculated beforehand in the DFT code, with the same PAW files. A threshold shift is the vacuum step of a blank, which is the same stack with a layer of HfO₂, less this stack's.", "check_against_measurements": "This method missed its check: for six elements, differences between mean shifts were 0.32 V off, where 0.25 was allowed and predicting no change gives 0.44. That supports a large change's direction, and not its size. The other quantities are unchecked. No measured shift was compared for Ag. No measured shift was compared for B.", "limits": "There is no silicon channel, gate metal or fixed charge, and the layer was put at the interface by hand. The potentials have no explicit long-range electrostatics. PET-MAD's energies favour large dipoles more than r²SCAN's do, so it probably exaggerates differences between layers. The slab's free faces can set its gap. The melt's height is fixed by an assumed volume for each oxide, which the added thickness mostly repeats.", "note": "This is one small glass. Its step scatters from glass to glass by 0.6 to 1.2 V, depending on the layer, so only the mean of many is a prediction. A state's shares are as the DFT code divides it among the atoms, and another division would give other shares.", "zero_of_the_shifts": "The blank only adds HfO₂ to HfO₂, which should shift nothing, yet its vacuum step lies 0.26 ± 0.05 V from that of the stack with no layer, for an unknown cause. So the zero of these shifts is unsure by about that much, and those from the blank were mostly more negative than the measured ones.", "threshold_shift_of_all_cells_V": {"mean": -0.613, "standard_error": 0.095, "cells": 127, "mean_from_the_stack_with_no_layer": -0.352}, "r2SCAN": {"vacuum_step_hafnia_less_silica_eV": -1.498, "slab_gap_eV": 2.896, "highest_filled_state_shares": {"Si": 0.02, "O": 0.35, "Hf": 0.0, "B": 0.01, "Ag": 0.61}, "lowest_empty_state_shares": {"Si": 0.01, "O": 0.43, "Hf": 0.13, "B": 0.01, "Ag": 0.41}, "threshold_shift_V": 0.125, "largest_force_left_eV_per_angstrom": 0.073, "dopants": {"Ag": {"effective_coordination_number": 2.94, "oxygen_bond_angstrom": 2.371, "share_of_its_oxygens_on_Si": 0.33, "share_of_its_oxygens_on_Hf": 0.5}, "B": {"effective_coordination_number": 2.96, "oxygen_bond_angstrom": 1.363, "share_of_its_oxygens_on_Si": 0.44, "share_of_its_oxygens_on_Hf": 0.44}}, "Si_O_Si_bridges": 43, "oxygens_on_one_Si": 10, "O_O_bonds": 0}, "structure_from_the_learned_potentials": {"cell_angstrom": [10.5, 10.5, 28.0], "elements": "Si Si Si O Si O Si O O O O Si Si Si Si O O Si O Si Si O O Si O Si O O Si O O Si O Si O Si Si O Si Si Si O O O O O O O O Si O O O O Si O O O O O O O O O O O O O O O O O O Hf Hf O O O O O O O O O Hf O O O O O O O O Hf O O O Hf O Hf O O Hf O Hf Hf Hf O O O Hf O O Hf Hf O O Hf O O Hf Hf O O O Hf Hf O O Hf Hf O Hf O O O O Hf Hf O O Hf O O B O B O O B Ag B B O O O O B O Ag O O", "tags": "101111000111011101011101101001101000010001110000010101001001000001010111211112112111222122212111221211221122222222112222112121111211212112121221111111111111111111", "positions_angstrom": [[2.986, 7.402, 10.934], [4.583, 10.281, 5.937], [5.559, 6.026, 11.04], [0.636, 0.29, 11.029], [8.386, 8.281, 11.68], [8.303, 3.839, 9.918], [7.96, 3.932, 8.323], [3.571, 0.845, 5.179], [2.392, 4.998, 7.441], [3.481, 0.313, 12.93], [4.362, 6.969, 11.638], [9.388, 5.823, 13.323], [2.43, 1.911, 5.696], [1.73, 10.022, 10.078], [4.374, 3.137, 10.207], [2.745, 0.647, 9.498], [4.439, 0.126, 7.54], [1.798, 3.433, 11.274], [9.932, 1.533, 7.195], [9.252, 3.483, 11.183], [9.521, 0.561, 11.081], [5.971, 6.666, 9.576], [4.771, 2.489, 8.718], [5.635, 4.836, 13.776], [5.133, 4.49, 10.542], [3.667, 1.329, 8.342], [3.085, 6.567, 9.548], [2.744, 3.464, 5.268], [8.448, 7.494, 6.494], [8.891, 7.295, 12.896], [2.824, 9.001, 10.728], [3.612, 7.319, 6.224], [5.936, 5.682, 15.175], [7.721, 10.218, 5.755], [0.664, 5.128, 5.575], [2.115, 6.365, 8.272], [6.062, 6.389, 7.962], [9.042, 1.964, 11.793], [2.249, 4.91, 5.816], [8.604, 1.15, 8.049], [9.87, 1.815, 5.592], [2.787, 3.416, 10.006], [0.782, 9.116, 9.11], [9.302, 7.824, 10.387], [9.361, 3.34, 5.254], [0.924, 1.578, 5.127], [7.606, 2.42, 7.864], [9.434, 7.773, 7.772], [8.337, 8.736, 5.453], [10.276, 7.822, 9.11], [4.711, 6.505, 7.102], [4.048, 9.897, 17.043], [7.852, 10.403, 7.368], [8.882, 9.858, 11.984], [9.651, 4.77, 5.998], [9.295, 4.494, 7.57], [0.661, 6.461, 8.989], [6.132, 10.405, 5.41], [3.072, 6.178, 5.168], [9.006, 4.625, 12.286], [4.128, 8.732, 5.638], [7.008, 7.414, 7.188], [8.808, 6.131, 5.663], [6.715, 4.896, 7.952], [2.352, 7.602, 7.234], [4.023, 4.941, 13.813], [8.712, 0.802, 5.012], [6.3, 5.537, 12.455], [2.51, 1.845, 7.323], [8.964, 0.701, 9.559], [6.821, 8.209, 11.541], [0.296, 3.407, 10.704], [8.724, 1.823, 22.915], [3.404, 6.898, 18.887], [8.565, 0.127, 18.886], [4.044, 4.54, 16.793], [4.942, 0.63, 15.017], [8.694, 3.574, 20.96], [3.712, 8.054, 14.667], [2.547, 2.059, 18.187], [1.04, 8.809, 22.988], [4.484, 8.778, 19.264], [6.934, 6.838, 17.86], [2.223, 5.136, 18.745], [4.849, 5.312, 21.444], [8.728, 8.816, 22.924], [8.691, 0.063, 20.968], [0.493, 5.842, 13.436], [5.968, 3.565, 21.148], [3.478, 1.816, 22.926], [8.697, 7.074, 20.959], [4.822, 1.677, 19.265], [0.724, 7.068, 21.159], [3.688, 3.707, 18.585], [6.618, 9.71, 15.969], [9.871, 5.636, 19.198], [3.48, 8.807, 22.915], [7.438, 7.065, 22.541], [7.081, 1.356, 18.471], [10.104, 5.32, 21.446], [7.878, 4.476, 16.702], [8.884, 5.473, 14.82], [7.433, 3.569, 22.541], [3.445, 7.045, 20.966], [8.687, 7.22, 18.808], [3.384, 0.127, 18.759], [10.104, 8.815, 21.457], [3.439, 0.068, 20.97], [3.44, 3.556, 20.961], [3.478, 5.303, 22.921], [10.105, 1.817, 21.453], [1.038, 1.818, 22.983], [1.035, 5.318, 22.978], [7.436, 0.067, 22.549], [5.793, 8.667, 17.477], [1.777, 7.657, 18.132], [0.716, 3.567, 21.162], [2.189, 0.063, 22.558], [6.289, 8.813, 22.972], [0.718, 0.065, 21.175], [0.617, 5.5, 17.505], [6.064, 5.183, 17.138], [6.283, 5.316, 22.97], [1.444, 9.808, 15.635], [8.725, 5.324, 22.911], [3.581, 6.137, 15.364], [3.333, 9.912, 14.883], [4.452, 1.988, 11.416], [4.526, 7.039, 17.139], [2.188, 7.059, 22.551], [0.562, 8.955, 17.256], [1.495, 10.347, 18.425], [4.848, 1.817, 21.45], [9.844, 8.896, 19.237], [6.286, 1.822, 22.974], [9.962, 1.69, 19.329], [7.303, 9.072, 18.75], [4.856, 8.811, 21.448], [0.564, 1.755, 17.759], [5.964, 0.066, 21.164], [9.727, 0.214, 17.139], [2.188, 3.563, 22.549], [5.97, 7.062, 21.15], [4.784, 5.37, 19.299], [8.407, 4.373, 15.468], [5.801, 3.334, 18.069], [1.41, 5.932, 12.454], [0.318, 3.573, 17.089], [7.211, 1.165, 14.71], [6.007, 2.114, 18.588], [9.283, 0.085, 14.787], [7.22, 2.544, 14.485], [3.408, 1.494, 12.231], [9.842, 7.285, 17.12], [1.745, 5.994, 15.938], [2.232, 2.23, 12.287], [2.042, 4.84, 11.988], [6.21, 0.314, 15.24], [8.406, 3.137, 14.822], [5.258, 9.549, 12.164], [6.172, 3.282, 14.002], [1.72, 7.142, 11.921]]}, "structure_after_r2SCAN": {"cell_angstrom": [10.5, 10.5, 28.0], "elements": "Si Si Si O Si O Si O O O O Si Si Si Si O O Si O Si Si O O Si O Si O O Si O O Si O Si O Si Si O Si Si Si O O O O O O O O Si O O O O Si O O O O O O O O O O O O O O O O O O Hf Hf O O O O O O O O O Hf O O O O O O O O Hf O O O Hf O Hf O O Hf O Hf Hf Hf O O O Hf O O Hf Hf O O Hf O O Hf Hf O O O Hf Hf O O Hf Hf O Hf O O O O Hf Hf O O Hf O O B O B O O B Ag B B O O O O B O Ag O O", "tags": "101111000111011101011101101001101000010001110000010101001001000001010111211112112111222122212111221211221122222222112222112121111211212112121221111111111111111111", "positions_angstrom": [[3.055, 7.476, 10.87], [4.583, 10.281, 5.937], [5.594, 6.101, 10.964], [0.69, 0.362, 10.972], [8.474, 8.495, 11.645], [8.3, 3.901, 9.919], [7.96, 3.932, 8.323], [3.571, 0.845, 5.179], [2.392, 4.998, 7.441], [3.478, 0.48, 12.748], [4.444, 7.091, 11.565], [9.48, 6.003, 13.242], [2.43, 1.911, 5.696], [1.756, 10.08, 10.021], [4.382, 3.253, 10.127], [2.774, 0.737, 9.535], [4.439, 0.126, 7.54], [1.845, 3.63, 11.192], [9.932, 1.533, 7.195], [9.304, 3.651, 11.162], [9.598, 0.692, 11.066], [6.041, 6.76, 9.544], [4.771, 2.489, 8.718], [5.896, 5.193, 13.725], [5.178, 4.581, 10.48], [3.667, 1.329, 8.342], [3.118, 6.572, 9.526], [2.744, 3.464, 5.268], [8.448, 7.494, 6.494], [8.991, 7.461, 12.798], [2.867, 9.052, 10.608], [3.612, 7.319, 6.224], [6.217, 6.173, 15.023], [7.721, 10.218, 5.755], [0.664, 5.128, 5.575], [2.115, 6.365, 8.272], [6.062, 6.389, 7.962], [9.21, 2.122, 11.761], [2.249, 4.91, 5.816], [8.604, 1.15, 8.049], [9.87, 1.815, 5.592], [2.807, 3.576, 9.907], [0.827, 9.221, 8.995], [9.384, 8.054, 10.354], [9.361, 3.34, 5.254], [0.924, 1.578, 5.127], [7.606, 2.42, 7.864], [9.434, 7.773, 7.772], [8.337, 8.736, 5.453], [10.322, 7.926, 9.068], [4.711, 6.505, 7.102], [4.371, 10.584, 16.794], [7.852, 10.403, 7.368], [9.005, 10.038, 12.05], [9.651, 4.77, 5.998], [9.295, 4.494, 7.57], [0.685, 6.542, 9.02], [6.132, 10.405, 5.41], [3.072, 6.178, 5.168], [9.008, 4.756, 12.294], [4.128, 8.732, 5.638], [7.008, 7.414, 7.188], [8.808, 6.131, 5.663], [6.715, 4.896, 7.952], [2.352, 7.602, 7.234], [4.285, 5.269, 13.765], [8.712, 0.802, 5.012], [6.472, 5.758, 12.304], [2.51, 1.845, 7.323], [8.966, 0.758, 9.572], [6.924, 8.523, 11.452], [0.337, 3.725, 10.656], [9.046, 2.557, 22.666], [3.694, 7.597, 18.646], [8.874, 0.848, 18.632], [4.295, 5.196, 16.64], [5.274, 1.037, 14.552], [9.016, 4.307, 20.711], [4.031, 8.53, 14.43], [2.839, 2.746, 17.942], [1.362, 9.543, 22.739], [4.79, 9.479, 19.023], [7.231, 7.528, 17.661], [2.518, 5.847, 18.554], [5.171, 6.045, 21.196], [9.05, 9.549, 22.675], [9.014, 0.796, 20.719], [0.575, 5.882, 13.334], [6.291, 4.298, 20.899], [3.801, 2.549, 22.678], [9.019, 7.807, 20.71], [5.119, 2.32, 19.044], [1.046, 7.801, 20.91], [3.941, 4.378, 18.421], [6.88, 10.127, 15.634], [10.193, 6.361, 18.99], [3.802, 9.54, 22.666], [7.76, 7.798, 22.292], [7.359, 2.036, 18.183], [10.426, 6.053, 21.197], [8.15, 5.071, 16.79], [9.036, 5.829, 14.779], [7.755, 4.302, 22.292], [3.767, 7.778, 20.718], [8.989, 7.929, 18.575], [3.684, 0.811, 18.503], [10.426, 9.548, 21.209], [3.761, 0.802, 20.721], [3.762, 4.289, 20.712], [3.8, 6.036, 22.672], [10.427, 2.55, 21.204], [1.36, 2.551, 22.734], [1.357, 6.051, 22.73], [7.758, 0.8, 22.3], [6.104, 9.301, 17.253], [2.075, 8.346, 17.888], [1.039, 4.3, 20.913], [2.511, 0.796, 22.309], [6.611, 9.546, 22.723], [1.04, 0.798, 20.926], [0.916, 6.202, 17.298], [6.325, 5.853, 17.026], [6.605, 6.049, 22.721], [1.707, 10.378, 15.4], [9.047, 6.057, 22.662], [3.863, 6.654, 15.166], [3.619, 10.362, 14.697], [4.465, 2.168, 11.364], [4.816, 7.69, 16.911], [2.51, 7.792, 22.302], [0.833, 9.637, 17.032], [1.803, 11.045, 18.16], [5.17, 2.55, 21.202], [10.153, 9.612, 18.998], [6.608, 2.555, 22.725], [10.289, 2.4, 19.072], [7.637, 9.779, 18.483], [5.178, 9.544, 21.199], [0.856, 2.445, 17.482], [6.286, 0.799, 20.915], [10.02, 0.903, 16.895], [2.51, 4.296, 22.3], [6.292, 7.795, 20.901], [5.102, 6.084, 19.061], [8.651, 4.801, 15.575], [6.026, 4.006, 17.894], [1.535, 6.028, 12.411], [0.624, 4.285, 16.872], [7.579, 1.567, 14.479], [6.277, 2.775, 18.346], [9.64, 0.425, 14.451], [7.57, 2.955, 14.489], [3.395, 1.671, 12.098], [10.123, 7.961, 16.889], [2.018, 6.651, 15.704], [2.207, 2.374, 12.162], [2.245, 4.966, 11.975], [6.523, 0.73, 14.878], [8.674, 3.498, 15.077], [5.338, 9.79, 12.025], [6.538, 3.71, 14.01], [1.818, 7.251, 11.903]]}, "run_times": ["melt and quench of 2 cells with the learned potential PET-MAD, 64 runs (162 atoms): 2,825 to 5,617 s each on 4 vCPUs (AMD EPYC, Intel Xeon).", "r²SCAN relaxation, 127 runs (162 atoms): 125 to 1,172 s each on 16 vCPUs (AMD EPYC, Intel Xeon).", "HSE06 single point, 4 runs (162 atoms): 470 to 717 s each on 16 vCPUs (AMD EPYC, Intel Xeon)."]}